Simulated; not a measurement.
{"formula": "RbAuBi2", "space_group": "P2/m", "property": "relaxed structure and formation energy", "method": {"name": "r²SCAN+rVV10", "program": "dft"}, "notes": ["A learned potential took the relaxation's first steps, and DFT finished it. No distortion of lower symmetry was looked for, except any that an order of spins or orbitals brings, so the crystal may be unstable against one.", "The values with spin–orbit coupling rest on a further run, with no atom moved. All the others leave it out.", "The hull is built from a list of measured and predicted phases of these elements, in the same method. Most of those were relaxed by a learned potential and then loosely by DFT, which in a few left the potential's cell as it was.", "In our tests the cohesive energies of 22 transition metals missed by 0.4 eV per atom on average, and a compound carries its elements' errors in proportion.", "Without spin–orbit coupling, which lowers free atoms of Tl, Pb, Bi and Po, the cohesive energy is too high.", "The states at the Fermi level are averaged over about 0.1 eV.", "The formation energy is relative to bcc Rb, fcc Au and rhombohedral Bi.", "Our list of phases has no other structure of this formula, so none was compared."], "structure": {"cell": {"a": 5.189, "b": 4.396, "c": 6.472, "beta": 110.47}, "sites": [["Rb", "1a", 0, 0, 0], ["Au", "1g", 0.5, 0, 0.5], ["Bi", "2n", 0.2937, 0.5, 0.6645]], "relaxed_in": "r²SCAN+rVV10", "before_relaxation": {"source": "a calculated one from the Alexandria database", "space_group": "P2/m", "cell": {"a": 5.377, "b": 4.519, "c": 6.61, "beta": 110.51}, "sites": [["Rb", "1a", 0, 0, 0], ["Au", "1g", 0.5, 0, 0.5], ["Bi", "2n", 0.2936, 0.5, 0.6533]]}}, "values": {"formation_energy_eV_per_atom": -0.269, "energy_above_hull_meV_per_atom": 21, "cohesive_energy_eV_per_atom": 2.7, "band_gap_eV": 0.0, "states_at_fermi_level_per_eV_per_atom": 0.22, "unenhanced_sommerfeld_coefficient_mJ_per_K2_per_mol_of_atoms": 0.51, "density_g_per_cm3": 8.41, "volume_Å3_per_atom": 34.58, "magnetic_order": "none", "formation_energy_with_spin_orbit_eV_per_atom": -0.259, "band_gap_with_spin_orbit_eV": 0.0, "states_at_fermi_level_with_spin_orbit_per_eV_per_atom": 0.21, "dimensions_of_bonding": 3, "is_polar": false, "nearest_neighbours_Å": {"Au–Bi": 2.81, "Rb–Au": 3.37}, "neighbours": {"Rb": "2 Au at 3.37 Å (180° apart) and 8 Bi (4 at 3.77 and 4 at 4.17 Å) [4 more Bi at 4.59 Å]", "Au": "4 Bi at 2.81 Å and 2 Rb at 3.37 Å", "Bi": "2 Au at 2.81 Å, 1 Bi at 3.05 Å and 4 Rb (2 at 3.77 and 2 at 4.17 Å) [2 more Bi at 3.51 to 4.12 Å]"}, "lowest_mixture_of_other_formulas": [{"formula": "RbAu2Bi2", "space_group": "C2/m", "share_of_atoms": 0.625, "formation_energy_eV_per_atom": -0.238, "structure_is_by_analogy": true}, {"formula": "RbBi2", "space_group": "Fd-3m", "share_of_atoms": 0.375, "formation_energy_eV_per_atom": -0.376, "structure_is_from": "the Materials Project"}], "energy_above_that_mixture_meV_per_atom": 21}, "notes_on_the_results": {"notes": ["No moments survive from a start with parallel spins.", "Its electrons could fill whole bands, but these overlap the next by at least 1.13 eV."], "on_the_method": {"known_error": "On compounds with a large volume per atom in our tests, it missed measured formation enthalpies by 0.06 eV per atom and volumes by 1.7% on average. Its competing phases and elements may have used any of our builds. Put on one zero, their energies agreed within 0.13 meV per atom in nine of ten, but about one magnetic run in fifty ended in another state."}}, "run_times": {"relaxation_and_ground_state": ["The learned potential PET-MAD, first guess at the structure, which DFT may not use (4 atoms): 10 s on 4 vCPUs (Intel Xeon).", "r²SCAN+rVV10 single point (4 atoms, 60 k-points, spin-polarised): 10 s on 4 vCPUs (Intel Xeon Platinum 8488C).", "r²SCAN+rVV10 single point, 2 runs (4 atoms, 252 k-points, light settings): 2 s and 3 s (spin-polarised) on one H100 GPU.", "r²SCAN+rVV10 relaxation (4 atoms, 252 k-points, 8 steps): 36 s on 4 vCPUs (Intel Xeon Platinum 8488C).", "r²SCAN+rVV10 relaxation (4 atoms, 270 k-points, 8 steps): 5 s on one H100 GPU.", "r²SCAN+rVV10 relaxation (4 atoms, 1,540 k-points, 8 steps): 30 s on 16 vCPUs (AMD EPYC).", "r²SCAN+rVV10 single point with band energies (4 atoms, 336 k-points, bands at 420 k-points): 22 s on 4 vCPUs (Intel Xeon 6975P-C).", "r²SCAN+rVV10 single point with density of states (4 atoms, 980 k-points): 52 s on 4 vCPUs (Intel Xeon Platinum 8375C).", "r²SCAN+rVV10+SOC single point with density of states (4 atoms, 980 k-points): 20 s on 16 vCPUs (AMD EPYC).", "Together these used 22 vCPU-minutes and 10 s of an H100."]}}